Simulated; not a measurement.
{"formula": "Pd13In2", "space_group": "P-1", "property": "electric field gradients and quadrupole couplings", "method": {"name": "r²SCAN", "program": "our DFT code", "known_error": "In our tests on 74 crystals, 83 quadrupole couplings of various elements lay typically 10% from the measured ones, and within 25% four times in five, though small ones can be far off."}, "notes": ["The gradients are for atoms at rest. Vzz is the tensor's principal value of largest size. A coupling is the size of eQVzz/h, for the isotope's tabulated quadrupole moment Q (Stone, IAEA, INDC(NDS)-0833, 2021). A site's number counts its element's sites in the structure's order.", "Spin–orbit coupling is left out, which can move the gradients at and beside In. In our tests it moved some heavy elements' by next to nothing, and Bi's in Bi₂Se₃ by over half."], "caution": "Some of these results are doubtful; see the notes after them.", "structure": {"cell": {"a": 6.194, "b": 6.275, "c": 6.89, "alpha": 68.06, "beta": 69.35, "gamma": 84.15}, "sites": [["Pd", "1a", 0, 0, 0], ["Pd", "2i", 0.0691, 0.7405, 0.398], ["Pd", "2i", 0.196, 0.2058, 0.1943], ["Pd", "2i", 0.2683, 0.9367, 0.5987], ["Pd", "2i", 0.3301, 0.6675, 0.9998], ["Pd", "2i", 0.398, 0.3993, 0.3932], ["Pd", "2i", 0.4687, 0.13, 0.7993], ["In", "2i", 0.1451, 0.4656, 0.7817]], "relaxed_in": "r²SCAN", "starting_structure": "a calculated one from the Alexandria database"}, "values": {"sites": {"Pd1": {"Vzz_1e21_V_per_m2": 2.34, "asymmetry": 0.28, "isotope": "105Pd", "quadrupole_coupling_size_MHz": 37.4, "highest_NQR_line_MHz": 11.0}, "Pd2": {"Vzz_1e21_V_per_m2": -0.92, "asymmetry": 0.83, "isotope": "105Pd", "quadrupole_coupling_size_MHz": 14.6, "highest_NQR_line_MHz": 3.98}, "Pd3": {"Vzz_1e21_V_per_m2": 2.13, "asymmetry": 0.57, "isotope": "105Pd", "quadrupole_coupling_size_MHz": 34.0, "highest_NQR_line_MHz": 9.65}, "Pd4": {"Vzz_1e21_V_per_m2": 0.93, "asymmetry": 0.48, "isotope": "105Pd", "quadrupole_coupling_size_MHz": 14.8, "highest_NQR_line_MHz": 4.28}, "Pd5": {"Vzz_1e21_V_per_m2": 1.79, "asymmetry": 0.26, "isotope": "105Pd", "quadrupole_coupling_size_MHz": 28.6, "highest_NQR_line_MHz": 8.47}, "Pd6": {"Vzz_1e21_V_per_m2": 1.02, "asymmetry": 0.77, "isotope": "105Pd", "quadrupole_coupling_size_MHz": 16.2, "highest_NQR_line_MHz": 4.45}, "Pd7": {"Vzz_1e21_V_per_m2": 1.29, "asymmetry": 0.51, "isotope": "105Pd", "quadrupole_coupling_size_MHz": 20.6, "highest_NQR_line_MHz": 5.91}, "In": {"Vzz_1e21_V_per_m2": 3.26, "asymmetry": 0.61, "Vzz_axis": "towards a neighbouring Pd", "isotope": "115In", "quadrupole_coupling_size_MHz": 60.9, "highest_NQR_line_MHz": 9.83}}}, "ground_state": {"method": "r²SCAN", "program": "our DFT code", "energy_above_hull_meV_per_atom": 19, "magnetic_order": "none"}, "notes_on_the_results": {"notes": ["By Löwdin's projections, In's p orbital along the axis of Vzz holds 0.66 electrons, and the two across it 0.71 each on average. These counts move charge from anions to cations, so they compare only between sites with like neighbours, and to about 0.03 electron. In our tests an imbalance of under 0.2 electron followed the gradient poorly.", "The gradient at Pd1, Pd2, Pd3, Pd4, Pd5, Pd6 and Pd7 is what is left of large parts that cancel. In our repeats of gradients over 0.3 × 10²¹ V/m² that passed our other checks, our DFT code's and VASP's sizes differed by over a quarter at 3 of 36 sites of Pd and 12 of 55 of Pt.", "At Pd1, Pd2, Pd3, Pd4, Pd5, Pd6 and Pd7, a coarser mesh of k-points may change the gradient by up to a quarter, or by 0.04 × 10²¹ V/m² where it is small.", "Where the asymmetry is near 1, Vzz's sign and axis say little."]}, "run_times": {"this_property": ["Our DFT code, r²SCAN single point with electric field gradients, 2 runs (15 atoms): 69 s (384 k-points) and 2.2 min (880 k-points) on 16 vCPUs (Intel Xeon).", "Our DFT code, r²SCAN single point (15 atoms, 384 k-points): 1.9 min on 16 vCPUs (Intel Xeon).", "Together these used 85 vCPU-minutes."]}}